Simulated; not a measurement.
{"material": "amorphous SiO₂/largely crystalline HfO₂ with an oxide layer of 75% B and 25% P", "family": "dipole layers between amorphous silica and largely crystalline hafnia", "design": {"dopant": "P", "codopant": "B", "share": 75}, "added_cations_1e14_per_cm2": {"B": 5.44, "P": 1.81}, "method": "Learned potentials made this structure. NEP89 quenched the two films, and PET-MAD relaxed them, and then, with every mass set to 25 u, melted the middle of the stack at 5000 K, held it at 3200 K for 4.5 ps, cooled it to 1400 K in 9 ps and then to 100 K, and relaxed it. r²SCAN at 500 eV (PAW, Γ point, dipole correction) then relaxed it for up to 12 steps, towards 0.12 eV/Å. Atoms tagged 0 stayed where the potentials put them, and those tagged 2 moved as one body. The undoped stacks' and crystalline oxides' values were calculated beforehand in the DFT code, with the same PAW files. A threshold shift is the vacuum step of a blank, which is the same stack with a layer of HfO₂, less this stack's. In trials with P alone, no chain of bonds joined the silica to the hafnia in 3 of 16 cells. The shift of such a cell is that of two separate faces with the oxide between them, and not of a bonded gate stack.", "check_against_measurements": "This method missed its check: for six elements, differences between mean shifts were 0.32 V off, where 0.25 was allowed and predicting no change gives 0.44. That supports a large change's direction, and not its size. The other quantities are unchecked. No measured shift was compared for B. No measured shift was compared for P.", "limits": "There is no silicon channel, gate metal or fixed charge, and the layer was put at the interface by hand. The potentials have no explicit long-range electrostatics. PET-MAD's energies favour large dipoles more than r²SCAN's do, so it probably exaggerates differences between layers. The slab's free faces can set its gap. The melt's height is fixed by an assumed volume for each oxide, which the added thickness mostly repeats.", "note": "This is one small glass. Its step scatters from glass to glass by 0.6 to 1.2 V, depending on the layer, so only the mean of many is a prediction. A state's shares are as the DFT code divides it among the atoms, and another division would give other shares.", "zero_of_the_shifts": "The blank only adds HfO₂ to HfO₂, which should shift nothing, yet its vacuum step lies 0.26 ± 0.05 V from that of the stack with no layer, for an unknown cause. So the zero of these shifts is unsure by about that much, and those from the blank were mostly more negative than the measured ones.", "threshold_shift_of_all_cells_V": {"mean": -0.31, "standard_error": 0.099, "cells": 124, "mean_from_the_stack_with_no_layer": -0.061}, "r2SCAN": {"vacuum_step_hafnia_less_silica_eV": -1.551, "slab_gap_eV": 4.29, "highest_filled_state_shares": {"Si": 0.0, "O": 0.95, "Hf": 0.05, "B": 0.0, "P": 0.0}, "lowest_empty_state_shares": {"Si": 0.0, "O": 0.41, "Hf": 0.58, "B": 0.0, "P": 0.01}, "threshold_shift_V": 0.304, "largest_force_left_eV_per_angstrom": 0.497, "dopants": {"B": {"effective_coordination_number": 2.97, "oxygen_bond_angstrom": 1.364, "share_of_its_oxygens_on_Si": 0.27, "share_of_its_oxygens_on_Hf": 0.47}, "P": {"effective_coordination_number": 3.96, "oxygen_bond_angstrom": 1.545, "share_of_its_oxygens_on_Si": 0.0, "share_of_its_oxygens_on_Hf": 0.88}}, "Si_O_Si_bridges": 44, "oxygens_on_one_Si": 8, "O_O_bonds": 0}, "structure_from_the_learned_potentials": {"cell_angstrom": [10.5, 10.5, 29.0], "elements": "Si O O O O O O Si O Si O O Si O Si Si O O O O O O O Si O Si Si Si O Si O O Si O Si O O O Si Si O O O O O O Si Si O O O O O O Si Si O O O O O Si Si O O O O Si O Si O Si Hf O O Hf O O Hf Hf Hf O O Hf O O Hf O O O O O O Hf Hf O O Hf O O O O O O O O Hf O O Hf O O Hf Hf O O Hf O O O O O O Hf O Hf O O O Hf O O O Hf Hf Hf Hf O O O O O Hf Hf O O O B O P O B O B B O O P B O O B O O O O", "tags": "1110101010101110100110010101011000111110100101100001110011010011010000012111122211122211212122121112111211122212212212112221211112122121212122221111111111111111111111", "positions_angstrom": [[7.588, 5.062, 14.213], [0.794, 8.978, 15.297], [0.037, 9.509, 11.423], [4.388, 4.452, 6.092], [1.537, 8.516, 9.569], [7.135, 4.186, 6.025], [1.815, 2.238, 11.792], [8.097, 5.47, 6.401], [6.887, 2.636, 12.047], [2.338, 1.19, 5.837], [6.305, 1.37, 9.827], [5.652, 2.505, 7.47], [5.676, 7.419, 9.625], [7.003, 6.516, 9.915], [8.221, 3.463, 11.648], [0.326, 8.301, 8.462], [8.155, 8.413, 11.789], [5.387, 7.601, 8.07], [7.51, 8.94, 7.003], [6.723, 0.096, 12.102], [0.425, 4.444, 11.325], [2.685, 3.723, 7.804], [7.8, 0.941, 7.594], [0.532, 2.883, 10.987], [9.202, 10.196, 5.448], [6.069, 1.402, 11.432], [0.176, 9.542, 5.779], [0.984, 5.844, 11.84], [9.549, 5.746, 5.7], [3.079, 1.439, 11.123], [2.408, 5.95, 11.084], [5.148, 8.707, 5.808], [6.307, 1.23, 8.241], [0.181, 9.492, 7.393], [1.607, 9.187, 11.082], [6.549, 6.31, 14.073], [9.46, 8.26, 9.376], [4.431, 6.027, 12.403], [7.363, 5.152, 9.128], [5.132, 10.328, 6.064], [8.302, 4.603, 12.806], [1.743, 5.409, 5.864], [5.978, 4.854, 8.306], [2.159, 8.401, 12.409], [0.517, 6.892, 7.671], [3.406, 1.993, 9.625], [5.168, 6.961, 13.527], [0.481, 6.482, 6.097], [0.49, 7.967, 5.312], [2.345, 2.781, 5.379], [3.814, 0.568, 5.519], [5.973, 8.834, 10.34], [10.326, 6.904, 11.431], [9.518, 2.457, 11.468], [2.765, 4.144, 6.234], [6.256, 7.944, 6.739], [7.916, 4.089, 10.186], [5.683, 8.36, 12.89], [8.501, 5.274, 7.976], [4.507, 1.535, 11.861], [6.557, 0.323, 5.402], [7.849, 10.387, 6.332], [6.655, 9.025, 11.799], [2.605, 10.424, 10.953], [1.267, 0.123, 5.207], [0.877, 2.564, 9.42], [5.297, 0.058, 7.69], [2.272, 2.344, 8.55], [1.971, 1.234, 7.42], [5.749, 4.013, 6.916], [7.004, 6.656, 6.121], [9.551, 8.262, 11.007], [9.978, 2.165, 23.358], [4.064, 1.978, 19.325], [10.012, 3.807, 19.783], [0.805, 5.474, 19.574], [9.62, 8.362, 16.815], [3.58, 3.914, 23.784], [2.138, 7.413, 22.263], [4.728, 5.662, 23.351], [8.447, 4.18, 18.525], [6.569, 8.782, 17.612], [1.625, 7.329, 19.97], [9.976, 5.664, 23.366], [5.978, 5.663, 21.766], [6.02, 0.412, 23.732], [3.32, 0.406, 18.178], [2.098, 3.944, 20.061], [8.828, 7.416, 23.793], [4.565, 4.782, 16.9], [8.832, 0.421, 23.792], [8.864, 0.344, 16.002], [8.829, 3.913, 23.788], [4.727, 9.16, 23.356], [0.819, 9.172, 19.632], [0.728, 9.158, 21.781], [9.53, 5.921, 18.361], [0.153, 0.077, 16.702], [4.931, 4.359, 19.209], [0.771, 3.916, 23.731], [9.521, 8.456, 19.44], [6.561, 3.288, 17.738], [1.762, 2.039, 18.11], [3.256, 9.161, 21.969], [2.958, 2.419, 14.587], [7.573, 1.829, 14.755], [2.053, 7.604, 14.205], [8.507, 2.166, 21.969], [0.772, 0.415, 23.731], [7.393, 7.415, 22.259], [5.228, 1.992, 14.899], [3.58, 7.413, 23.783], [9.979, 9.164, 23.368], [3.131, 3.598, 18.203], [8.506, 9.167, 21.982], [3.252, 5.663, 21.967], [6.013, 2.19, 19.62], [0.734, 2.164, 21.775], [3.809, 2.125, 16.792], [1.694, 9.658, 17.829], [0.726, 5.668, 21.779], [3.258, 2.162, 21.974], [6.021, 3.92, 23.731], [0.55, 2.016, 19.647], [3.58, 0.411, 23.787], [8.303, 7.557, 18.284], [1.86, 0.416, 20.169], [7.033, 0.491, 20.181], [4.373, 9.795, 16.612], [7.394, 0.416, 22.264], [7.114, 7.636, 19.952], [8.505, 5.666, 21.978], [6.02, 7.409, 23.727], [0.006, 4.771, 16.105], [7.391, 3.916, 22.259], [6.028, 9.318, 19.71], [4.727, 2.163, 23.363], [8.778, 5.376, 15.264], [5.981, 2.169, 21.781], [1.55, 4.88, 17.735], [0.77, 7.415, 23.741], [5.981, 9.159, 21.774], [2.142, 3.912, 22.258], [2.143, 0.412, 22.26], [6.863, 5.668, 17.936], [3.961, 7.297, 14.574], [5.927, 0.581, 17.974], [3.72, 6.246, 11.246], [7.365, 3.606, 20.131], [5.705, 4.629, 17.882], [4.154, 9.53, 19.366], [7.73, 0.677, 15.429], [1.244, 5.999, 13.428], [1.644, 2.398, 15.011], [0.148, 7.973, 16.021], [0.734, 6.757, 15.877], [6.55, 3.929, 14.731], [5.85, 9.991, 16.874], [3.998, 2.202, 15.426], [4.326, 6.749, 10.153], [1.126, 1.257, 15.526], [6.43, 2.592, 14.778], [10.114, 0.534, 18.721], [0.937, 3.555, 14.952], [6.615, 10.3, 15.587], [9.522, 3.37, 17.143]]}, "structure_after_r2SCAN": {"cell_angstrom": [10.5, 10.5, 29.0], "elements": "Si O O O O O O Si O Si O O Si O Si Si O O O O O O O Si O Si Si Si O Si O O Si O Si O O O Si Si O O O O O O Si Si O O O O O O Si Si O O O O O Si Si O O O O Si O Si O Si Hf O O Hf O O Hf Hf Hf O O Hf O O Hf O O O O O O Hf Hf O O Hf O O O O O O O O Hf O O Hf O O Hf Hf O O Hf O O O O O O Hf O Hf O O O Hf O O O Hf Hf Hf Hf O O O O O Hf Hf O O O B O P O B O B B O O P B O O B O O O O", "tags": "1110101010101110100110010101011000111110100101100001110011010011010000012111122211122211212122121112111211122212212212112221211112122121212122221111111111111111111111", "positions_angstrom": [[7.754, 4.859, 14.164], [0.868, 8.775, 15.234], [0.166, 9.431, 11.462], [4.388, 4.452, 6.092], [1.576, 8.488, 9.53], [7.135, 4.186, 6.025], [1.816, 2.123, 11.768], [8.097, 5.47, 6.401], [6.942, 2.532, 12.048], [2.338, 1.19, 5.837], [6.327, 1.316, 9.833], [5.652, 2.505, 7.47], [5.706, 7.428, 9.623], [6.99, 6.466, 9.938], [8.249, 3.357, 11.576], [0.326, 8.301, 8.462], [8.268, 8.387, 11.823], [5.387, 7.601, 8.07], [7.51, 8.94, 7.003], [6.696, 0.004, 12.145], [0.446, 4.353, 11.314], [2.685, 3.723, 7.804], [7.8, 0.941, 7.594], [0.546, 2.797, 10.968], [9.202, 10.196, 5.448], [6.089, 1.317, 11.437], [0.176, 9.542, 5.779], [1.06, 5.746, 11.78], [9.549, 5.746, 5.7], [3.113, 1.371, 11.102], [2.504, 5.776, 11.056], [5.148, 8.707, 5.808], [6.307, 1.23, 8.241], [0.181, 9.492, 7.393], [1.717, 9.091, 11.061], [6.641, 6.049, 14.071], [9.49, 8.269, 9.405], [4.574, 5.812, 12.308], [7.365, 5.121, 9.126], [5.132, 10.328, 6.064], [8.402, 4.499, 12.713], [1.743, 5.409, 5.864], [5.978, 4.854, 8.306], [2.29, 8.237, 12.336], [0.517, 6.892, 7.671], [3.404, 1.958, 9.614], [5.301, 6.727, 13.454], [0.481, 6.482, 6.097], [0.49, 7.967, 5.312], [2.345, 2.781, 5.379], [3.814, 0.568, 5.519], [6.114, 8.829, 10.307], [10.422, 6.832, 11.372], [9.532, 2.347, 11.392], [2.765, 4.144, 6.234], [6.256, 7.944, 6.739], [7.9, 4.005, 10.137], [5.823, 8.128, 12.827], [8.501, 5.274, 7.976], [4.533, 1.504, 11.844], [6.557, 0.323, 5.402], [7.849, 10.387, 6.332], [6.746, 8.94, 11.794], [2.716, 10.331, 10.958], [1.267, 0.123, 5.207], [0.879, 2.533, 9.399], [5.297, 0.058, 7.69], [2.272, 2.344, 8.55], [1.971, 1.234, 7.42], [5.749, 4.013, 6.916], [7.004, 6.656, 6.121], [9.652, 8.219, 11.026], [10.182, 1.676, 23.161], [4.255, 1.519, 19.093], [10.238, 3.338, 19.571], [1.021, 5.003, 19.372], [9.512, 7.786, 16.455], [3.784, 3.425, 23.588], [2.342, 6.924, 22.066], [4.932, 5.173, 23.154], [8.698, 3.702, 18.298], [6.801, 8.373, 17.427], [1.85, 6.858, 19.778], [10.18, 5.175, 23.17], [6.182, 5.174, 21.569], [6.224, -0.077, 23.535], [3.621, -0.066, 17.934], [2.301, 3.427, 19.836], [9.032, 6.927, 23.596], [4.792, 4.326, 16.724], [9.036, -0.068, 23.596], [9.245, 0.056, 15.883], [9.033, 3.424, 23.591], [4.931, 8.671, 23.16], [1.087, 8.702, 19.406], [0.932, 8.669, 21.584], [9.755, 5.464, 18.229], [0.58, 0.083, 16.531], [5.159, 3.87, 19.016], [0.975, 3.427, 23.534], [9.79, 8.068, 19.114], [6.795, 2.828, 17.537], [1.941, 1.533, 17.788], [3.46, 8.672, 21.772], [3.32, 2.35, 14.385], [7.907, 1.537, 14.667], [2.192, 7.453, 14.152], [8.711, 1.677, 21.772], [0.976, -0.074, 23.534], [7.597, 6.926, 22.062], [5.551, 1.67, 14.73], [3.784, 6.924, 23.587], [10.183, 8.675, 23.171], [3.353, 3.132, 17.954], [8.71, 8.678, 21.785], [3.456, 5.174, 21.771], [6.224, 1.721, 19.431], [0.938, 1.674, 21.579], [4.036, 1.697, 16.546], [1.909, 9.298, 17.592], [0.93, 5.178, 21.582], [3.463, 1.673, 21.778], [6.225, 3.43, 23.534], [0.832, 1.587, 19.48], [3.784, -0.078, 23.59], [8.515, 7.095, 18.042], [2.086, -0.047, 19.975], [7.228, 0.003, 19.989], [4.686, 9.392, 16.338], [7.598, -0.073, 22.068], [7.358, 7.183, 19.775], [8.709, 5.177, 21.781], [6.224, 6.92, 23.53], [0.263, 4.531, 15.896], [7.595, 3.427, 22.062], [6.244, 8.824, 19.526], [4.931, 1.674, 23.167], [8.99, 5.166, 15.164], [6.185, 1.68, 21.584], [1.789, 4.451, 17.541], [0.974, 6.926, 23.544], [6.185, 8.67, 21.577], [2.346, 3.423, 22.062], [2.347, -0.077, 22.063], [7.082, 5.208, 17.75], [4.087, 7.068, 14.486], [6.128, 0.174, 17.789], [3.798, 6.155, 11.219], [7.605, 3.1, 19.923], [5.94, 4.161, 17.697], [4.37, 9.04, 19.124], [8.099, 0.373, 15.32], [1.308, 5.893, 13.373], [1.98, 2.248, 14.704], [0.224, 7.697, 15.871], [0.994, 6.549, 15.824], [6.848, 3.634, 14.715], [6.147, 9.599, 16.675], [4.307, 1.922, 15.208], [4.325, 6.882, 10.214], [1.476, 1.054, 15.099], [6.753, 2.288, 14.673], [10.316, 0.235, 18.537], [1.228, 3.382, 14.706], [6.994, 9.964, 15.464], [9.815, 3.033, 16.868]]}, "run_times": ["melt and quench of 2 cells with the learned potential PET-MAD, 64 runs (166 atoms): 1,981 to 5,864 s each on 4 vCPUs (AMD EPYC, Intel Xeon).", "r²SCAN relaxation, 127 runs (166 atoms): 99 to 917 s each on 16 vCPUs (AMD EPYC, Intel Xeon).", "HSE06 single point, 4 runs (166 atoms): 399 to 1,049 s each on 16 vCPUs (AMD EPYC, Intel Xeon)."]}